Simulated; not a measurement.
{"formula": "Sr2Zr3O8", "space_group": "C2/m", "property": "point defect", "of": {"defect": "interstitial Sr"}, "method": {"name": "HSE06 supercell at one k-point, with the atoms held where r²SCAN left them after a search in PBEsol, and corrected for its size", "program": "VASP 6.6.1, with our DFT code for the band gap and the permittivities, and pydefect 0.10.1 for the correction"}, "notes": ["Charges from +2 to 0 were calculated, in a supercell of 65 atoms whose images lie 10.0 Å apart. There, at one mean-value k-point, away from Γ, VASP relaxed seven defect structures with PBEsol, and then, with r²SCAN, the best at each charge that the defect held. A relaxation stops, often at its first step in the second functional, once it is predicted to gain under 4 meV more in the first or 8 meV in the second, and that gain is counted. One that runs out of steps may have up to 50 meV left. The size correction (after Kumagai and Oba) uses a static permittivity of 9.8 to 19.8 by axis.", "Only its likeliest places were calculated, so a lower one may have been missed. Only the nearest neighbours are listed, so longer bonds may be left out.", "The remaining notes are on the crystal's structure and ground state.", "The gap in r²SCAN is typically 20 to 30% too narrow, by our tests."], "caution": "Some of these results are doubtful; see the notes after them.", "structure": {"cell": {"a": 11.857, "b": 6.581, "c": 5.492, "beta": 110.93}, "sites": [["Sr", "4i", 0.2801, 0, 0.842], ["Zr", "2a", 0, 0, 0], ["Zr", "4h", 0, 0.2631, 0.5], ["O", "4i", 0.0966, 0, 0.4079], ["O", "4i", 0.3972, 0, 0.5465], ["O", "8j", 0.1037, 0.2163, 0.8916]], "relaxed_in": "r²SCAN", "starting_structure": "a guess, made by putting other elements into a structure that a learned potential had relaxed, and scaling its cell"}, "values": {"host_band_gap_eV": 5.5, "stable_charges": null, "transition_levels": [{"charges": "+2/+1", "above_valence_band_eV": null, "below_conduction_band_eV": null}, {"charges": "+1/0", "above_valence_band_eV": null, "below_conduction_band_eV": null}]}, "ground_state": {"method": "r²SCAN", "program": "our DFT code", "energy_above_hull_meV_per_atom": 62, "magnetic_order": "none"}, "notes_on_the_results": {"notes": ["VASP then ran HSE06 on two of the defect's structures and on the perfect cell, with the atoms held. Those are the states that were stable in r²SCAN or might become so, and the hybrid hasn't tested any other charge. The valence-band top is the perfect cell's highest level, moved by r²SCAN's step from its k-point to the true top, and the gap of 5.5 eV is HSE06's by our DFT code.", "As the Fermi level rises through the gap, the defect's charge seems to go from +2 to +1, then 0. (+2/+1) isn't settled: at a charge of +1, the study in r²SCAN, with self-interaction taken out, traps its electron, and the hybrid binds it less than that study does, and by under 0.6 eV if at all, on a structure from that study. (+1/0) isn't settled: at a charge of +1, the study in r²SCAN, with self-interaction taken out, traps its electron, and the hybrid binds it less than that study does, and by under 0.6 eV if at all, on a structure from that study. It isn't known whether the defect can turn negative.", "Counting from the valence-band top, the study from r²SCAN's energies, in the same gap, has (+2/+1) at 4.51 eV; (+1/0) not settled. That study's energy at a charge of +1 isn't plain r²SCAN's, whose self-interaction tends to spread a carrier. The trapped electron's energy is taken from its orbital, as calculated in the same structure without that carrier.", "At a charge of +2, it has 6 O at 2.36 to 2.64 Å, and one Sr atom has moved 1.7 Å away from it.", "With self-interaction taken out, the study in r²SCAN traps an electron 0.99 eV from the conduction-band bottom, at a charge of +1. Methods can differ by half an eV or more on such a carrier, even on one structure.", "These further numbers aren't settled. A state at a charge of +1 isn't counted, since a carrier is bound less than in r²SCAN with its self-interaction taken out. If it is counted, then by HSE06's own states, at +2 and +1, (+2/+1) lies 0.57 eV below the conduction-band bottom.", "HSE06 often makes so wide a gap too narrow, by a few tenths of an eV or, in the widest, by over 2 eV, so levels may lie further from one edge or both than is given, and one just inside the true gap may be missed."], "on_the_method": {"known_error": "This sort of defect wasn't checked systematically, but donors' levels deeper than 0.1 eV were 0.3 eV from measured ones on average, and anion vacancies' 0.5 eV."}}, "run_times": {"this_property": ["Our DFT code, r²SCAN single point (13 atoms, 48 k-points): 6 s on 4 vCPUs (AMD EPYC).", "Our DFT code, HSE06 single point with band energies (13 atoms, 30 k-points, bands at 6 k-points): 82 s on 16 vCPUs (AMD EPYC).", "Our DFT code, r²SCAN single point with band energies (13 atoms, 100 k-points, bands at 4 k-points): 10 s on 4 vCPUs (AMD EPYC).", "Our DFT code, r²SCAN DFPT Γ-point phonons, permittivity and Born charges with their ground state (13 atoms, 48 k-points, further k-points of its own for the field's response): 20 s on 16 vCPUs (AMD EPYC).", "pydefect, finite-size charge corrections, 16 runs: 2 to 4 s each on 4 vCPUs (AMD EPYC), summing to 45 s.", "Its runs, timed or not, include those on the perfect crystal, and the semilocal search for the defect's structures."]}}